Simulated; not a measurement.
{"material": "amorphous Ge₄₁As₂₅Se₃₄", "family": "selector and phase-change alloys", "design": {"base": "Ge", "second": "As", "second_percent": 25, "third": "Se", "third_percent": 34, "fourth": null, "fourth_percent": 0}, "nominal_atomic_percent": {"As": 25.0, "Ge": 41.0, "Se": 34.0}, "method": "One cell of this glass, which learned potentials quenched from the melt and DFT then relaxed. One cell's values scatter about the glass's. The melts were cooled under a load, which was chosen to bring six trial glasses near their measured densities. So fast a quench leaves more disorder than a real glass has, and the composition may really crystallise or unmix. VASP then calculated the cells in r²SCAN+rVV10 at one k-point, without spin. A learned potential proposes how the ions follow a strain or a field, and directions in which it slides are pinned. That can leave one cell's modulus a fifth too high. The moduli are Voigt's averages, an upper bound. Neighbours are counted within 0.4 Å of the sum of their covalent radii but not across four-membered rings, and their means are over the atoms. The mean bond length averages each kind of bond's median. The formation energy is from the elements' crystals and molecules, with no correction. The electrons' responses are plain r²SCAN's. The spectrum is of independent electrons on a finer mesh, with the empty bands raised by HSE06's shift. Tauc's line is fitted where α is 100,000 to 400,000 per cm. The index is at 1550 nm, from that spectrum alone. The index leaves out the defects' absorption, below the Tauc gap or under 0.25 eV in r²SCAN. A nearly gapless cell's index can be a fifth from the others'.", "check_against_measurements": {"summary": "Against measurements on chalcogenide films and glasses, this method's mean error, and its root-mean-square error in a change, were: density 3% low and 4% (32 cases, and 1 with no value); Young's modulus 14% low and 20% (32 cases); index 7% high and 11% (18 cases); dielectric constant κ 4% high and 24% (8 cases, and 2 with no value); Tauc gap 22% low and 29% (27 cases). Over amorphous materials of all sorts, they were 1% high and 2% for 50 bond lengths, and 1% high and 13% for 53 coordination numbers. Between like materials the Tauc gap did no better than predicting no change. There were too few cases to judge dielectric constant κ. No formation energy or thermal conductivity was compared.", "properties": {"density": {"bar": "met", "least_change_taken_as_resolved": "10%"}, "Young's modulus": {"bar": "missed, with an error in a change of 20%, against a bar of 13% and 44% for predicting no change", "least_change_taken_as_resolved": "22%"}, "refractive index": {"bar": "missed, with an error in a change of 11%, against a bar of 3.5% and 22% for predicting no change", "least_change_taken_as_resolved": "13%"}, "mean bond length": {"bar": "missed, with an error in a change of 2.7% among films, against a bar of 2% and 22% for predicting no change", "least_change_taken_as_resolved": "4%"}, "mean coordination number": {"bar": "missed, with an error in a change of 13% (15% among films), against a bar of 10% and 69% for predicting no change", "least_change_taken_as_resolved": "17%"}}, "failed": {"Tauc gap, between like materials": "an error in a change of 29%, against a bar of 9% and 24% for predicting no change"}}, "atoms_in_the_cell": {"As": 24, "Ge": 40, "Se": 33}, "density_g_per_cm3": 4.855, "youngs_modulus_gpa": 36.973, "mean_coordination": 3.072, "mean_bond_length_angstrom": 2.477, "formation_energy_ev_per_atom": -0.039, "bulk_modulus_gpa": 26.334, "shear_modulus_gpa": 14.602, "failures": [], "structure_from_the_learned_potential": {"cubic_cell_side_angstrom": 13.717, "positions_angstrom": {"As": [[13.554, 4.153, 5.156], [11.536, 3.703, 3.773], [3.752, 13.213, 11.651], [0.232, 1.73, 5.492], [7.283, 0.302, 10.08], [4.461, 2.796, 10.225], [7.418, 3.97, 2.86], [8.167, 5.618, 6.2], [11.279, 9.563, 1.655], [11.038, 6.214, 7.977], [12.445, 6.982, 9.921], [4.885, 6.895, 6.749], [7.193, 7.849, 6.871], [6.153, 0.689, 7.884], [4.993, 11.121, 11.775], [5.605, 1.132, 11.646], [11.73, 0.934, 6.281], [8.348, 6.118, 3.777], [12.791, 12.046, 12.342], [10.29, 2.909, 5.8], [13.122, 2.951, 8.906], [5.393, 0.977, 4.438], [1.34, 2.032, 7.675], [8.457, 0.343, 7.015]], "Ge": [[6.766, 8.306, 3.367], [6.514, 10.437, 0.002], [0.309, 3.749, 13.324], [6.968, 11.589, 10.428], [10.934, 6.118, 3.773], [1.042, 13.588, 8.934], [5.397, 3.425, 4.281], [5.108, 4.479, 11.853], [10.406, 12.05, 11.615], [3.943, 7.897, 1.457], [11.564, 7.815, 5.771], [11.247, 13.398, 4.222], [8.435, 10.393, 2.924], [0.246, 5.132, 9.614], [2.892, 11.949, 1.167], [11.695, 7.106, 1.459], [11.987, 4.134, 7.073], [5.902, 4.603, 6.468], [6.318, 4.982, 0.932], [13.171, 0.43, 10.909], [8.67, 10.201, 11.73], [7.938, 11.651, 6.852], [4.386, 6.729, 11.083], [1.364, 0.49, 0.218], [1.749, 9.744, 6.989], [2.895, 1.529, 2.101], [9.24, 5.492, 9.586], [3.915, 8.053, 4.547], [12.425, 10.461, 8.951], [3.454, 7.184, 8.787], [6.239, 3.091, 8.486], [10.919, 1.741, 10.825], [7.829, 7.492, 9.251], [13.212, 13.16, 2.599], [13.065, 11.2, 0.986], [7.734, 0.263, 4.643], [10.9, 5.768, 11.467], [0.461, 7.647, 6.194], [0.697, 7.447, 12.501], [10.349, 11.092, 4.418]], "Se": [[0.203, 6.38, 1.042], [1.351, 1.827, 11.885], [6.341, 8.071, 10.994], [1.698, 7.086, 4.283], [1.59, 5.18, 11.575], [9.616, 8.953, 9.798], [12.303, 9.803, 3.852], [8.053, 11.967, 1.151], [3.074, 3.509, 3.578], [7.384, 4.453, 12.585], [9.889, 10.281, 6.616], [1.664, 5.859, 7.739], [2.743, 9.39, 9.151], [3.494, 10.274, 5.481], [13.008, 1.365, 1.227], [1.359, 10.016, 1.106], [11.579, 3.671, 12.499], [9.812, 0.407, 12.599], [4.093, 4.297, 0.301], [5.161, 0.692, 2.067], [8.554, 3.257, 9.268], [10.124, 7.058, 13.318], [6.414, 7.447, 0.982], [3.181, 8.16, 12.637], [11.079, 12.552, 9.35], [6.271, 10.747, 8.242], [6.911, 11.618, 4.609], [0.199, 10.473, 11.029], [4.831, 10.207, 1.939], [3.304, 12.927, 9.277], [0.331, 11.781, 7.329], [1.889, 13.127, 3.329], [9.436, 0.789, 3.056]]}}, "structure_relaxed_by_dft": {"cubic_cell_side_angstrom": 13.572, "positions_angstrom": {"As": [[13.363, 4.087, 4.893], [11.269, 3.55, 3.67], [3.575, 12.968, 11.431], [0.21, 1.711, 5.341], [7.135, 0.352, 10.043], [4.302, 2.776, 10.068], [7.349, 3.814, 2.869], [8.09, 5.574, 6.169], [11.147, 9.242, 1.642], [10.966, 6.225, 7.885], [12.333, 6.968, 9.832], [4.838, 6.861, 6.698], [7.124, 7.837, 6.798], [6.036, 0.651, 7.802], [4.955, 10.981, 11.696], [5.362, 1.091, 11.567], [11.59, 0.933, 6.278], [8.2, 6.003, 3.753], [12.805, 12.231, 12.171], [10.133, 2.861, 5.808], [13.042, 2.97, 8.741], [5.289, 0.932, 4.436], [1.415, 2.101, 7.446], [8.394, 0.339, 7.017]], "Ge": [[6.827, 8.291, 3.335], [6.369, 10.227, 0.094], [0.459, 3.604, 13.265], [7.001, 11.476, 10.47], [10.736, 5.961, 3.741], [1.041, 13.48, 8.602], [5.347, 3.373, 4.32], [4.957, 4.41, 11.754], [10.371, 12.005, 11.549], [3.861, 7.887, 1.57], [11.381, 7.8, 5.554], [11.087, 13.234, 4.204], [8.81, 9.886, 2.552], [0.295, 5.122, 9.523], [2.894, 11.948, 1.172], [11.444, 6.824, 1.47], [11.919, 4.168, 6.923], [5.82, 4.576, 6.452], [6.177, 4.867, 0.992], [12.878, 0.474, 10.43], [8.74, 10.054, 11.771], [7.89, 11.484, 6.853], [4.358, 6.701, 11.044], [1.073, 0.24, 0.01], [1.77, 9.706, 6.834], [2.856, 1.647, 1.964], [9.197, 5.379, 9.454], [3.899, 7.951, 4.466], [12.371, 10.357, 8.84], [3.463, 7.17, 8.738], [6.173, 3.057, 8.436], [10.778, 1.952, 10.732], [7.777, 7.387, 9.182], [13.107, 13.003, 2.633], [12.808, 11.145, 0.923], [7.623, 0.221, 4.669], [10.8, 5.709, 11.358], [0.437, 7.62, 6.172], [0.652, 7.412, 12.466], [10.177, 10.911, 4.365]], "Se": [[0.144, 6.235, 1.1], [1.262, 1.757, 11.684], [6.416, 7.937, 11.026], [1.669, 7.001, 4.278], [1.619, 5.149, 11.481], [9.594, 8.859, 9.703], [12.251, 9.631, 3.796], [8.086, 11.698, 1.134], [3.087, 3.607, 3.601], [7.231, 4.243, 12.506], [9.802, 9.988, 6.568], [1.724, 5.809, 7.658], [2.674, 9.366, 9.028], [3.52, 10.207, 5.34], [12.764, 1.35, 1.221], [1.302, 10.003, 1.099], [11.513, 3.676, 12.484], [9.585, 0.545, 12.371], [3.918, 4.24, 0.351], [5.195, 0.821, 2.03], [8.525, 3.121, 9.271], [9.867, 6.923, 13.176], [6.311, 7.341, 1.002], [3.125, 8.119, 12.575], [10.964, 12.395, 9.202], [6.244, 10.61, 8.304], [6.972, 11.442, 4.637], [0.252, 10.522, 10.894], [4.745, 10.234, 2.004], [3.295, 12.843, 9.011], [0.297, 11.691, 6.995], [1.973, 13.069, 3.306], [9.279, 0.793, 3.049]]}}, "run_times": ["melt and quench on a learned NEP in LAMMPS, and an anneal on PET-MAD-S 1.6, 6 runs (97 to 103 atoms): 805 to 1,254 s each on 4 vCPUs (AMD EPYC, Intel Xeon).", "r²SCAN+rVV10 relaxation in VASP, 6 runs (97 to 103 atoms): 461 to 1,776 s each on 16 vCPUs (AMD EPYC, Intel Xeon).", "r²SCAN response to a field in VASP, 4 runs (97 to 103 atoms): 1,574 to 2,374 s each on 16 vCPUs (AMD EPYC, Intel Xeon).", "r²SCAN+rVV10 force constants in VASP, 4 runs (97 to 103 atoms): 390 to 998 s each on 16 vCPUs (AMD EPYC, Intel Xeon).", "r²SCAN+rVV10 elastic constants in VASP, 6 runs (97 to 103 atoms): 551 to 1,034 s each on 16 vCPUs (AMD EPYC, Intel Xeon).", "HSE06 levels in VASP, 4 runs (97 to 103 atoms): 134 to 203 s each on 16 vCPUs (AMD EPYC, Intel Xeon).", "r²SCAN optical spectrum in VASP, 4 runs (97 to 103 atoms): 372 to 501 s each on 16 vCPUs (AMD EPYC)."]}